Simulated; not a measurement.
{"formula": "GaAlO3", "space_group": "Pna2_1", "property": "point defect", "of": {"defect": "interstitial Ga"}, "method": {"name": "r²SCAN supercell at one k-point, searched from several starting structures in PBEsol, corrected for its size, and set against HSE06's band edges", "program": "VASP 6.6.1, with our DFT code for the band edges and the permittivity, and pydefect 0.10.1 for the correction"}, "notes": ["Charges from +3 to +1 were calculated, in a supercell of 80 atoms whose images lie 9.8 Å apart. There, at one mean-value k-point, away from Γ, VASP relaxed eight defect structures with PBEsol, and then, with r²SCAN, the best at each charge that the defect held. A relaxation stops, often at its first step in the second functional, once it is predicted to gain under 4 meV more in the first or 8 meV in the second, and that gain is counted. One that runs out of steps may have up to 50 meV left. The size correction (after Kumagai and Oba) uses a static permittivity of 13.6 to 15.5 by axis.", "The remaining notes are on the crystal's structure and ground state.", "The gap in r²SCAN is typically 20 to 30% too narrow, by our tests."], "caution": "Some of these results are doubtful; see the notes after them.", "structure": {"cell": {"a": 4.94, "b": 8.513, "c": 9.063}, "sites": [["Ga", "4a", 0.1811, 0.1495, 0], ["Ga", "4a", 0.1848, 0.8421, 0.1862], ["Al", "4a", 0.1787, 0.4659, 0.2016], ["Al", "4a", 0.1888, 0.1576, 0.4093], ["O", "4a", 0.0175, 0.6793, 0.0592], ["O", "4a", 0.0301, 0.3359, 0.0597], ["O", "4a", 0.0372, 0.0126, 0.5605], ["O", "4a", 0.1491, 0.8308, 0.8223], ["O", "4a", 0.1511, 0.5073, 0.7909], ["O", "4a", 0.1685, 0.155, 0.7954]], "relaxed_in": "r²SCAN", "starting_structure": "a calculated one from the Materials Project"}, "values": {"host_band_gap_eV": 5.28, "stable_charges": null, "transition_levels": [{"charges": "+3/+2", "above_valence_band_eV": null, "below_conduction_band_eV": null}, {"charges": "+2/+1", "above_valence_band_eV": null, "below_conduction_band_eV": null}, {"charges": "+1/0", "above_valence_band_eV": 5.26, "below_conduction_band_eV": 0.02, "kind": "shallow donor"}], "formation_energy_with_fermi_level_at_valence_band_top_eV": {"+3": -7.62, "+2": null, "+1": 2.13, "0": 7.39}, "formation_energy_with_fermi_level_in_mid_gap_eV": 0.3, "growth_for_these_energies": {"favours_the_defect": "most", "chemical_potentials_from_elements_at_0_K_eV": {"Ga": -0.18}, "in_equilibrium_with": ["the phases into which the crystal would decompose, in its place", "solid Ga₂O₃ from the Materials Project", "solid GaO from our own calculations"]}, "opposite_growth": {"chemical_potentials_from_elements_at_0_K_eV": {"Ga": -3.57}, "in_equilibrium_with": ["the phases into which the crystal would decompose, in its place", "O₂ gas at 1000 K and 1 bar", "solid Ga₂O₃ from the Materials Project"], "adds_to_formation_energy_eV": 3.39}, "unpaired_electrons": {"+3": 0, "+2": 1, "+1": 0}}, "ground_state": {"method": "r²SCAN", "program": "our DFT code", "energy_above_hull_meV_per_atom": 30, "magnetic_order": "none"}, "notes_on_the_results": {"notes": ["Aligned by the mean electrostatic potential, HSE06's valence-band top lies 0.87 eV below r²SCAN's, and its conduction-band bottom 0.26 eV above r²SCAN's, whose gap is 4.15 eV with the supercell's settings. Unless it is said below, a deep level stays put while those edges move, so its depth changes by that edge's shift.", "The charges' crossing (+3/+1) lies 4.88 eV above the valence-band top. The level (+1/0) is shallow: no supercell had that charge, and a hydrogen-like model with a calculated band mass of 0.35 free-electron masses binds it by roughly 0.023 eV.", "At a charge of +3, it has 6 O at 1.90 to 2.06 Å, and one Ga atom has moved 1.5 Å away from it. At a charge of +1, it has 3 O at 1.83 to 1.91 Å and 1 Ga at 2.18 Å, and one O atom has moved 0.8 Å off its site. At a charge of +2 the defect has the localised electron. It is shared by two Ga, which close from 2.69 to 2.43 Å and hold 28% and 14% of its orbital.", "These energies put the crystal 30 meV per atom above its competing phases of other formulas, which is within the functional's error, so it is taken as level with them, which narrows the chemical potentials' range or fixes them. From its element at 0 K, whatever else that would form, it costs 0.18 eV less.", "The following capture's numbers are only for information, and aren't settled, since the energy of one of its two charges isn't. At a charge of +2 the defect can capture a hole from the valence-band top, which frees 4.77 eV. The atoms then move, by 3.2 amu^½ Å in mass-weighted distance, and give 2.29 eV to phonons, so the emission peaks at 2.49 eV. Of that relaxation, 0.53 eV is the correction for the cell's size, mostly for the ions' polarisation beyond it. The motion and its forces are only those within the cell. By the forces that set off that motion, the phonons' mean energy is 60 meV, and so the Huang–Rhys factor is 38. That makes the band 0.87 eV wide at half its height in the cold, and 0.96 eV at 300 K. The two states' parabolas cross 0.67 eV up, which is the classical barrier to capture without light. Any error in HSE06's gap passes into these energies.", "No run was made at a charge of 0, so a deeper state there isn't ruled out. No run was made at a negative charge, since the search stops where PBEsol shows no level of the defect's own for more electrons, so such a state isn't ruled out.", "At a charge of +2 the electron is loosely trapped. In our tests such ones came out up to 1.1 eV deeper than in HSE06, so that charge's energy and levels aren't settled.", "These numbers aren't settled, and are only for information. The charges that came out stable are +3, +2, +1 and 0. With the Fermi level at the valence-band top, the formation energy came out at −2.85 eV at a charge of +2. A localised carrier's energy is from an orbital of the distorted cell without it, and moves with its band edge from r²SCAN to HSE06. Counted from the valence-band top, the runs put the level (+3/+2) at 4.77 eV and the level (+2/+1) at 4.98 eV.", "O₂ is taken as no richer than at 1000 K and 1 bar, and all else is at 0 K. With the Fermi level less than 2.54 eV above the valence-band top its energy is below zero, so it would form until it had pushed the Fermi level back.", "The size correction reaches 1.7 eV, so the energy at a charge of +3 is less sure. Only its likeliest places were calculated, so a lower one may have been missed. Only the nearest neighbours are listed, so longer bonds may be left out. HSE06 often makes so wide a gap too narrow, by a few tenths of an eV or, in the widest, by over 2 eV, so levels may lie further from one edge or both than is given, and one just inside the true gap may be missed. The edges' error also passes into the formation energies of charged states, and of those with a shallow or localised carrier.", "Another form of this crystal is 3 meV per atom lower, so this one may be unstable to a distortion that this supercell can't hold."], "on_the_method": {"known_error": "This sort of defect wasn't checked systematically, but donors' levels deeper than 0.1 eV were 0.4 eV from measured ones on average, and anion vacancies' 0.6 eV; formation energies were 0.5 eV off for Schottky and Frenkel pairs, nearly all in halides, and a like calculation of neutral oxygen vacancies was 0.8 eV off."}}, "run_times": {"this_property": ["Our DFT code, r²SCAN single point (40 atoms, 24 k-points): 20 s on 4 vCPUs (AMD EPYC).", "Our DFT code, HSE06 single point with band energies (40 atoms, 16 k-points, bands at 1 k-point): 2.2 min on 16 vCPUs (AMD EPYC).", "Our DFT code, r²SCAN single point with band energies (40 atoms, 54 k-points, bands at 4 k-points): 14 s on 16 vCPUs (AMD EPYC).", "Our DFT code, r²SCAN DFPT Γ-point phonons, permittivity and Born charges with their ground state (40 atoms, 24 k-points, further k-points of its own for the field's response): 2.5 min on 16 vCPUs (AMD EPYC).", "pydefect, finite-size charge corrections, 15 runs: 2 to 4 s each on 4 vCPUs (AMD EPYC), summing to 39 s.", "Its runs, timed or not, include those on the perfect crystal, and any on an element, but not those behind its hull of competing phases."]}}